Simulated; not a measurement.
{"formula": "LaVF6", "space_group": "Fm-3m", "property": "band gap", "method": {"name": "HSE06, without phonons or spin–orbit coupling", "program": "dft", "known_error": "In our tests on 44 magnetic insulators of 3d metals, HSE06 missed the measured gap, mostly an edge of absorption, by 0.7 eV on average, and was usually too wide."}, "notes": ["The least direct gap is taken within one spin.", "Excitations within a partly filled d shell can absorb light far below this gap.", "The remaining notes are on the crystal's structure and ground state.", "r²SCAN+U can choose the wrong magnetic order, or give one to a crystal that really has none."], "caution": "The crystal's structure or ground state is in some doubt; see the notes after the results.", "structure": {"cell": {"a": 8.547}, "sites": [["La", "4a", 0, 0, 0], ["V", "4b", 0.5, 0.5, 0.5], ["F", "24e", 0.2728, 0, 0]], "relaxed_in": "r²SCAN+U (U = 1 eV on V)", "starting_structure": "a calculated one from the Alexandria database"}, "values": {"band_gap_eV": 3.56, "gap_type": "indirect", "valence_top_at": "X", "conduction_bottom_at": "Γ", "least_direct_gap_eV": 3.73, "least_direct_gap_at": "X", "sizes_of_the_largest_moments_within_atomic_spheres_μB": {"V": 1.55}}, "ground_state": {"method": "r²SCAN+U", "program": "dft", "energy_above_hull_meV_per_atom": 93, "band_gap_eV": 1.75, "magnetic_order": "ferromagnetic", "kind_of_order_is_decided_in_this_method": false}, "notes_on_the_results": {"notes": ["Both edges belong to the majority spin.", "The remaining notes are on the crystal's structure and ground state.", "The magnetic order is undecided, since the lowest states are too close to rank with confidence.", "The gap depends on the order: in r²SCAN+U and on the same k-points, another state, with opposed spins and no net moment, has a gap that is 0.09 eV wider."]}, "run_times": {"this_property": ["HSE06 single point with band energies (8 atoms, 50 k-points, bands at 2 k-points, spin-polarised): 91 s on 16 vCPUs (AMD EPYC)."]}}